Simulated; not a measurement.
{"formula": "Mg2Pt2Ge", "space_group": "C2/c", "property": "plasma frequency and Fermi velocity", "method": {"name": "r²SCAN", "program": "The DFT code and BoltzTraP2 26.3.1", "known_error": "In our tests on 28 metals, its plasma frequencies missed the measured ones by 13% in the median and were mostly too high, most of all in the magnets Fe and FeSn, at 1.7 and 2.6 times the measured."}, "notes": ["BoltzTraP2 interpolated the bands from 897 irreducible k-points. The sums over the Fermi surface are at 300 K, without spin–orbit coupling. The plasma frequency is Drude's, unscreened. All electrons are taken to have one mean free path λ, which isn't calculated. Correlations that make electrons heavier are left out."], "values": {"plasma_frequency_eV": 4.63, "rms_fermi_velocity_1e5_m_per_s": 6.22, "resistivity_times_mean_free_path_1e-16_ohm_m2": 16.1, "lowest_plasma_frequency_eV": 3.48, "highest_plasma_frequency_eV": 6.21, "resistivity_times_mean_free_path_along_best_axis_1e-16_ohm_m2": 9.65, "resistivity_times_mean_free_path_along_worst_axis_1e-16_ohm_m2": 24.8}, "structure": {"cell": {"a": 9.552, "b": 5.123, "c": 7.324, "beta": 103.17}, "sites": [["Mg", "8f", 0.158, 0.1341, 0.1566], ["Pt", "8f", 0.1279, 0.3718, 0.494], ["Ge", "4e", 0, 0.6807, 0.25]], "relaxed_in": "r²SCAN", "starting_structure": "a calculated one from the Alexandria database"}, "ground_state": {"method": "r²SCAN", "program": "dft", "energy_above_hull_meV_per_atom": 9, "magnetic_order": "none"}, "notes_on_the_results": {"notes": ["The plasma frequency is 6.21 eV at 8° from c, 3.69 along b and 3.48 at 8° from the normal to the bc plane, with a root mean square of 4.63. On their own k-mesh, these sums have 0.37 states per eV and atom at the Fermi level.", "The resistivity times λ is 9.65 × 10⁻¹⁶ Ω m² at 10° from c, 23.9 along b and 24.8 at 10° from the normal to the bc plane, with a harmonic mean of 16.1."]}, "run_times": {"this_property": ["r²SCAN single point with band energies, 5 runs (10 atoms, 240 k-points): from 8 s (bands at 128 k-points) to 19 s (bands at 897 k-points) on 16 vCPUs (AMD EPYC), summing to 74 s.", "BoltzTraP2, band interpolation and Boltzmann transport, 3 runs (10 atoms, 4 bands): from 7 s (128 irreducible k-points) to 9 s (897 irreducible k-points) on 4 vCPUs (AMD EPYC), summing to 23 s.", "Together these used 21 vCPU-minutes."]}}